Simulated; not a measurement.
{"formula": "U2AsON", "space_group": "P3m1", "property": "electric field gradients and quadrupole couplings", "method": {"name": "r²SCAN", "program": "dft", "known_error": "In our tests on 74 crystals, none a known magnet or with a U, 83 quadrupole couplings lay typically 10% from the measured ones, but small ones can be far off, and in four salts with nearly degenerate d orbitals Fe's Mössbauer splittings were mostly 1.6 to 3 times too large."}, "notes": ["The gradients are for atoms at rest. Vzz is the tensor's principal value of largest size. A coupling is the size of eQVzz/h, for the isotope's tabulated quadrupole moment Q (Stone, IAEA, INDC(NDS)-0833, 2021). A site's number counts its element's sites in the structure's order.", "Spin–orbit coupling is left out, which can move the gradients at and beside U. In our tests it moved some heavy elements' by next to nothing, and Bi's in Bi₂Se₃ by over half.", "The gradients are those of the magnetic state, whose order, uneven filling of the orbitals or slight distortion can give a site a gradient or an asymmetry that the structure's symmetry forbids. Where it makes a site's atoms differ, the largest is given. An NQR line leaves out the hyperfine field of that order, which would split it.", "The remaining notes are on the crystal's structure and ground state.", "A partly filled 5f shell has several states in r²SCAN, and a calculation can end in one that is up to 0.1 eV per atom above the lowest, with another gap and another ranking of the magnetic orders. In our tests, r²SCAN's volumes for metals with moments on uranium ran from 4% too small to 7% too large.", "DFT can miss strong correlation in the 5f bands of uranium, so the real states at the Fermi level may be quite different.", "r²SCAN can give a metal moments that are too large, or that the real one lacks, and can choose the wrong order."], "caution": "Some of these results are doubtful; see the notes after them.", "values": {"sites": {"U1": {"Vzz_1e21_V_per_m2": null}, "U2": {"Vzz_1e21_V_per_m2": null}, "As": {"Vzz_1e21_V_per_m2": -2.55, "asymmetry": 0.59, "Vzz_axis": "at right angles to c", "isotope": "75As", "quadrupole_coupling_size_MHz": 19.2, "highest_NQR_line_MHz": 10.1}, "O": {"Vzz_1e21_V_per_m2": -0.99, "asymmetry": 0.66, "isotope": "17O", "quadrupole_coupling_size_MHz": 0.61, "highest_NQR_line_MHz": 0.171}, "N": {"Vzz_1e21_V_per_m2": -0.76, "asymmetry": 0.19, "isotope": "14N", "quadrupole_coupling_size_MHz": 0.376, "highest_NQR_line_MHz": 0.301}}}, "structure": {"cell": {"a": 3.893, "c": 6.777}, "sites": [["U", "1a", 0, 0, 0], ["U", "1b", "1/3", "2/3", 0.4297], ["As", "1c", "2/3", "1/3", 0.7131], ["O", "1a", 0, 0, 0.3455], ["N", "1b", "1/3", "2/3", 0.0969]], "relaxed_in": "r²SCAN", "starting_structure": "a guess, made by putting other elements into another crystal's structure, and relaxing or resizing it with learned potentials"}, "ground_state": {"method": "r²SCAN", "program": "dft", "energy_above_hull_meV_per_atom": 7, "magnetic_order": "ferromagnetic"}, "notes_on_the_results": {"notes": ["In 10²¹ V/m², Vzz comes out as +11.5 (asymmetry 0.44) at U1 and +6.13 (asymmetry 0.19) at U2. That isn't given as a value, since the f shell may be partly filled, and this calculation can't be relied on for which of its orbitals are filled.", "By Löwdin's projections, As's p orbital along the axis of Vzz holds 1.25 electrons, and the two across it 1.21 each on average. These counts move charge from anions to cations, so they compare only between sites with like neighbours, and to about 0.03 electron. In our tests an imbalance of under 0.2 electron followed the gradient poorly.", "At O and N, a coarser mesh of k-points may change the gradient by up to a quarter, or by 0.04 × 10²¹ V/m² where it is small.", "The remaining notes are on the crystal's structure and ground state.", "The ground state's moments on uranium are the spins alone, without the orbital moments that spin–orbit coupling brings. The real moments on uranium, and their order, may be quite different, and in many such metals they vanish.", "A distortion to a lower symmetry strains the crystal by up to 0.5% and shifts atoms by up to 0.03 Å, which is averaged out in the structure that is given."]}, "run_times": {"this_property": ["r²SCAN single point with electric field gradients, 2 runs (5 atoms, spin-polarised): 5.7 min (2,048 k-points) and 9.8 min (4,320 k-points) on 16 vCPUs (Intel Xeon).", "r²SCAN single point (5 atoms, 1,024 k-points, spin-polarised): 2.5 min on 16 vCPUs (Intel Xeon).", "Together these used 4.8 vCPU-hours."]}}